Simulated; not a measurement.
{"what": "Decomposition of Zn(C2H5)Cl in the gas", "formula": "ZnC2H5Cl", "about": "The first step by which one uncharged molecule falls into two, in the gas, which competes with atomic layer deposition. Routes of several steps, chains of radicals, reactions between molecules and those on surfaces weren't searched, and any of them can be far faster. The molecule is a precursor, a co-reactant or a possible by-product of a cycle that deposits a conductor, and may never have been made. Formulas show which atoms are joined, and no multiple bonds.", "method": {"program": "The DFT code, in Gaussian basis sets, with all electrons and scalar relativity (X2C), but for the values that are marked as in plane waves.", "search": "The learned potential OrbMol-v2 searched each species' shapes, conformers and spins. It also ranked the breaking of every bond outside a ring, and the usual eliminations, in which an atom or group moves through a ring of up to six to another that then leaves. It sought the saddles of up to six with low products. DFT followed the loss of each ligand from a metal, and what the potential found likeliest of the rest. Retro-ene steps, those that break two bonds of a ring, and most within one alkyl group weren't searched.", "structures": "The lowest few forms of each low spin, and the saddles, were relaxed in PBE0-D3(BJ), which also gave the harmonic vibrations. That used x2c-TZVPPall on C and H, and the energies' basis on other atoms.", "energies": "Single points on those structures, each with a search for lower electronic states, in x2c-TZVPPall (quadruple zeta from K on) with added diffuse functions, and with no counterpoise correction. Open shells are unrestricted, and so is a singlet where that lowers it. Each species has the spin that is lowest in ωB97M-V, which is the main method, and a saddle has the molecule's. ωB97M(2) is a double hybrid, which can fail badly for a partly filled d shell.", "CCSD(T)": "On restricted Hartree–Fock orbitals, in x2c-TZVPPall, plus MP2's change on going to x2c-QZVPPall with added diffuse functions. Hf to Hg instead have cc-pwCVTZ-PP and cc-pwCVQZ-PP, with core potentials. The valence is correlated, with any shells just under it. It isn't extrapolated to a complete basis.", "plane_waves": "Four functionals that are used on metals' surfaces are shown for comparison, and enter no rate. They are PAW single points on the same structures and spins, with 10 Å or more between periodic images, and cutoffs centred on 510 or 570 eV. RPBE has no dispersion, and optB88-vdW is close kin to rev-vdW-DF2, so their agreement shows little.", "thermal_terms": "An ideal gas of rigid rotors with unscaled harmonic vibrations, in one conformer. The entropy of modes under about 100 cm⁻¹ is damped by Grimme's formula. All the methods share these terms, and the spin–orbit shift.", "charges_and_bond_orders": "Intrinsic charges come from the DFT code's own form of intrinsic atomic orbitals, and bond orders are Wiberg–Mayer indices in similar orbitals.", "rates": "A channel with a saddle has transition-state theory's rate, with no tunnelling. One without is a rough ceiling, as no path was calculated: the equilibrium constant, times the rate at which its products would rejoin at every collision of hard spheres 5 Å across. That ceiling and kT/h cap every channel. A barrier to rejoining, a change of spin or the need to line up can make the real rate lower by powers of ten. Each is then slowed to 100 Pa of N2 by Lindemann and Hinshelwood's formula, with strong collisions and harmonic states. They're forward rates alone, and an error of 10 kJ/mol changes one 8-fold at 300 °C. The shared entropies' error can be tenfold too, and isn't in the spread."}, "check_against_measurements": "A check on 9 measured activation energies (of β-hydride elimination from alkyls of B, Al and Ga, and of the decay of SiH4, Si2H6 and GeH4) missed its marks, as only 5 gave a saddle in PBE0. With ωB97M-V added for such saddles, 9 of the same cases give one, and ωB97M-V is off by a mean of 10 kJ/mol (6.3%), and most on Si2H6, whose saddle lies under its products. Its changes between like molecules are 83% off, and too few are clear for a verdict. On 36 measured main-group bond enthalpies (nearly all to H, halogens or alkyls, and none of them to Ga or In), ωB97M-V is off by a mean of 10 kJ/mol (3.1%), and passes the marks that were set beforehand. Bonds like this one missed the check: ωB97M-V puts the first bonds of ZnEt2, CdMe2 and HgMe2 15 to 26% over their measured values, and CCSD(T) is high too. Those had too few cases like this molecule's fastest channel to check it. Against 5 measured rates of silanes' and aluminium alkyls' eliminations at high pressure, the rates were off by a mean factor of 18.1 in ωB97M-V, 19.8 in PBE0-D3(BJ) and 86.0 in r²SCAN-D4. As free-energy barriers, in ωB97M-V, 8 differences between them of over 0.2 eV (0.68 on average) were 29% off, and 100% had the right sign. So ωB97M-V missed our pass mark (tenfold, with differences under 50% off and 85% right in sign). No transition metal's rate was checked, nor the slowing at low pressure.", "searched": {"starts_of_the_molecule": 28, "channels_ranked_by_the_learned_potential": 9, "saddles_sought": 3, "saddles_that_it_found": 2}, "channels": [{"reaction": "Zn(C2H5)Cl → ZnHCl + C2H4", "how": "H moves from C to Zn through a ring of 4 atoms, and the bond between that Zn and C breaks", "products_less_the_molecule": {"enthalpy_at_298_K_kJ_per_mol": {"ωB97M-V": 104.2, "PBE0-D3(BJ)": 120.8, "r²SCAN-D4": 112.8, "ωB97M(2)": 109.6, "CCSD(T)": 113.3}, "agreement": "They agree on its sign, and span 17 kJ/mol, or 16% of ωB97M-V's.", "the_same_in_plane_waves": {"rev-vdW-DF2": 102.8, "r²SCAN+rVV10": 115.1, "optB88-vdW": 100.6, "RPBE": 90.7}, "PBE0-D3(BJ)_entropy_at_298_K_and_1_bar_J_per_mol_K": 133}, "saddle": {"notes": "It's the lowest of 16 tries with the learned potential, refined in PBE0-D3(BJ). It was followed downhill to both sides in PBE0-D3(BJ).", "over_the_molecule": {"enthalpy_at_298_K_kJ_per_mol": {"ωB97M-V": 217.0, "PBE0-D3(BJ)": 214.8, "r²SCAN-D4": 204.0, "ωB97M(2)": 219.6, "CCSD(T)": 216.0}, "agreement": "They agree on its sign, and span 16 kJ/mol, or 7% of ωB97M-V's.", "the_same_in_plane_waves": {"rev-vdW-DF2": 208.2, "r²SCAN+rVV10": 202.9, "optB88-vdW": 210.8, "RPBE": 213.7}, "PBE0-D3(BJ)_entropy_at_298_K_and_1_bar_J_per_mol_K": -10}, "in_PBE0-D3(BJ)": {"imaginary_wavenumber_cm⁻¹": 836, "breaking": [{"bond": "C–H", "length_Å": 1.678, "PBE0_order": 0.44}, {"bond": "Zn–C", "length_Å": 2.064, "PBE0_order": 0.2}], "forming": [{"bond": "Zn–H", "length_Å": 1.663, "PBE0_order": 0.15}], "atoms_Å": "Zn 0.000 0.000 0.000; C -0.758 1.257 -1.451; H -1.352 0.689 -2.155; H -1.235 2.109 -0.985; C 0.657 1.256 -1.592; H 1.119 0.714 -2.409; H 1.234 2.111 -1.260; H 1.546 0.309 -0.530; Cl -0.670 -1.230 1.562"}}, "forward_rate_at_300_°C": {"log10_per_s_in_100_Pa_of_N2": {"ωB97M-V": -7.1, "PBE0-D3(BJ)": -6.9, "r²SCAN-D4": -5.9, "ωB97M(2)": -7.4, "CCSD(T)": -7.0}, "in_ωB97M-V": {"at_high_pressure": {"log10_per_s": -7.1, "Arrhenius_energy_kJ_per_mol": 223, "log10_of_the_prefactor_per_s": 13.2}, "log10_of_the_share_of_10_Pa_of_this_reactant_that_this_step_alone_would_split_at_equilibrium": 0.0}}}, {"reaction": "Zn(C2H5)Cl → ZnCl + C2H5", "how": "a ligand leaves the metal", "products_less_the_molecule": {"enthalpy_at_298_K_kJ_per_mol": {"ωB97M-V": 289.0, "PBE0-D3(BJ)": 275.4, "r²SCAN-D4": 267.0, "ωB97M(2)": 294.6, "CCSD(T)": 305.7}, "agreement": "They agree on its sign, and span 39 kJ/mol, or 13% of ωB97M-V's.", "the_same_in_plane_waves": {"rev-vdW-DF2": 275.9, "r²SCAN+rVV10": 268.6, "optB88-vdW": 271.8, "RPBE": 252.1}, "PBE0-D3(BJ)_entropy_at_298_K_and_1_bar_J_per_mol_K": 169}, "ceiling_on_the_forward_rate_at_300_°C": {"log10_per_s_in_100_Pa_of_N2": {"ωB97M-V": -8.3, "PBE0-D3(BJ)": -7.3, "r²SCAN-D4": -6.7, "ωB97M(2)": -8.8, "CCSD(T)": -9.6}, "in_ωB97M-V": {"at_high_pressure": {"log10_per_s": -7.5, "Arrhenius_energy_kJ_per_mol": 288, "log10_of_the_prefactor_per_s": 18.7}, "log10_of_the_share_of_10_Pa_of_this_reactant_that_this_step_alone_would_split_at_equilibrium": -6.7}}}, {"reaction": "Zn(C2H5)Cl → Zn(C2H5) + Cl", "how": "a ligand leaves the metal", "products_less_the_molecule": {"enthalpy_at_298_K_kJ_per_mol": {"ωB97M-V": 454.4, "PBE0-D3(BJ)": 445.4, "r²SCAN-D4": 449.5, "ωB97M(2)": 454.0, "CCSD(T)": 456.5}, "agreement": "They agree on its sign, and span 11 kJ/mol, or 2% of ωB97M-V's.", "the_same_in_plane_waves": {"rev-vdW-DF2": 433.9, "r²SCAN+rVV10": 450.4, "optB88-vdW": 428.1, "RPBE": 415.5}, "spin–orbit_shift_within_those_kJ_per_mol (only degenerate radicals' and atoms' first-order lowering)": -3.7, "PBE0-D3(BJ)_entropy_at_298_K_and_1_bar_J_per_mol_K": 134}, "ceiling_on_the_forward_rate_at_300_°C": {"log10_per_s_in_100_Pa_of_N2": {"ωB97M-V": -24.4, "PBE0-D3(BJ)": -23.6, "r²SCAN-D4": -24.0, "ωB97M(2)": -24.4, "CCSD(T)": -24.6}, "in_ωB97M-V": {"at_high_pressure": {"log10_per_s": -24.4, "Arrhenius_energy_kJ_per_mol": 455, "log10_of_the_prefactor_per_s": 17.0}, "log10_of_the_share_of_10_Pa_of_this_reactant_that_this_step_alone_would_split_at_equilibrium": -15.1}}}], "these_channels_together": {"conditions": "10 Pa of the vapour in 100 Pa of N2. In ωB97M-V at 300 °C the fastest is Zn(C2H5)Cl → ZnHCl + C2H4, which has the rate of its saddle. It's for single molecules, with no oligomer counted.", "fastest_of_them_at_300_°C": "the same in every method", "log10_of_the_forward_rate_per_s": {"100 °C": {"ωB97M-V": -18.0, "PBE0-D3(BJ)": -17.7, "r²SCAN-D4": -16.1, "ωB97M(2)": -18.3, "CCSD(T)": -17.8}, "200 °C": {"ωB97M-V": -11.4, "PBE0-D3(BJ)": -11.1, "r²SCAN-D4": -10.0, "ωB97M(2)": -11.7, "CCSD(T)": -11.3}, "300 °C": {"ωB97M-V": -7.1, "PBE0-D3(BJ)": -6.8, "r²SCAN-D4": -5.9, "ωB97M(2)": -7.3, "CCSD(T)": -7.0}, "400 °C": {"ωB97M-V": -4.0, "PBE0-D3(BJ)": -3.7, "r²SCAN-D4": -3.0, "ωB97M(2)": -4.2, "CCSD(T)": -4.0}}, "spread_across_methods_in_powers_of_ten": {"100 °C": 2.2, "200 °C": 1.7, "300 °C": 1.5, "400 °C": 1.3}, "°C_at_which_the_forward_rate_reaches_0.01_per_s": {"ωB97M-V": 485, "PBE0-D3(BJ)": 470, "r²SCAN-D4": 440, "ωB97M(2)": 495, "CCSD(T)": 490}, "°C_at_which_Zn(C2H5)Cl → ZnHCl + C2H4_alone_would_split_1%_of_10_Pa_of_its_reactant_at_equilibrium": {"ωB97M-V": 90, "PBE0-D3(BJ)": 145, "r²SCAN-D4": 120, "ωB97M(2)": 110, "CCSD(T)": 120}}, "species": [{"species": "Zn(C2H5)Cl", "spin_in_ωB97M-V": "singlet", "in_PBE0-D3(BJ)": {"ligands": [{"ligand": "C2H5", "count": 1, "distances_Å": {"Zn–C": [1.925]}, "summed_bond_order": 0.65, "intrinsic_charge_e": -0.48}, {"ligand": "Cl", "count": 1, "distances_Å": {"Zn–Cl": [2.094]}, "summed_bond_order": 0.41, "intrinsic_charge_e": -0.73}], "centre's_charge_e": {"intrinsic": 1.21, "Bader": 0.91}, "dipole_moment_D": 2.74, "highest_filled_level_eV": -7.98, "orbital_gap_eV": 7.28, "zero_point_energy_kJ_per_mol": 173.3, "entropy_at_298_K_J_per_mol_K": 331, "atoms_Å": "Zn 0.000 0.000 0.000; C 0.165 1.398 -1.313; H -0.463 1.118 -2.163; H -0.289 2.296 -0.884; C 1.592 1.686 -1.772; H 2.057 0.814 -2.238; H 1.613 2.494 -2.509; H 2.235 1.990 -0.944; Cl -0.175 -1.520 1.431"}}, {"species": "ZnCl", "spin_in_ωB97M-V": "doublet", "in_PBE0-D3(BJ)": {"ligands": [{"ligand": "Cl", "count": 1, "distances_Å": {"Zn–Cl": [2.141]}, "summed_bond_order": 0.5, "intrinsic_charge_e": -0.76}], "centre's_charge_e": {"intrinsic": 0.76, "Bader": 0.58}, "atoms_Å": "Zn 0.000 0.000 0.000; Cl -0.038 -1.489 1.538"}}, {"species": "C2H5", "spin_in_ωB97M-V": "doublet", "in_PBE0-D3(BJ)": {"bond_lengths_Å": {"C–H": [1.08, 1.09, 1.1], "C–C": [1.48]}, "atoms_Å": "C 0.000 0.000 0.000; H -0.534 0.409 0.847; H -0.582 -0.301 -0.861; C 1.445 -0.302 0.085; H 1.968 0.394 0.744; H 1.925 -0.270 -0.895; H 1.629 -1.309 0.488"}}, {"species": "Zn(C2H5)", "spin_in_ωB97M-V": "doublet", "in_PBE0-D3(BJ)": {"ligands": [{"ligand": "C2H5", "count": 1, "distances_Å": {"Zn–C": [2.042]}, "summed_bond_order": 0.61, "intrinsic_charge_e": -0.51}], "centre's_charge_e": {"intrinsic": 0.52, "Bader": 0.28}, "atoms_Å": "Zn 0.000 0.000 0.000; C -0.171 -2.029 -0.160; H -1.070 -2.187 -0.761; H -0.374 -2.373 0.857; C 1.054 -2.689 -0.763; H 1.260 -2.327 -1.773; H 0.928 -3.775 -0.834; H 1.951 -2.511 -0.166"}}, {"species": "Cl", "spin_in_ωB97M-V": "doublet"}, {"species": "ZnHCl", "spin_in_ωB97M-V": "singlet", "in_PBE0-D3(BJ)": {"ligands": [{"ligand": "Cl", "count": 1, "distances_Å": {"Zn–Cl": [2.084]}, "summed_bond_order": 0.4, "intrinsic_charge_e": -0.72}, {"ligand": "H", "count": 1, "distances_Å": {"Zn–H": [1.502]}, "summed_bond_order": 0.66, "intrinsic_charge_e": -0.43}], "centre's_charge_e": {"intrinsic": 1.16, "Bader": 0.89}, "atoms_Å": "Zn 0.000 0.000 0.000; Cl 1.536 0.816 1.148; H -1.108 -0.588 -0.827"}}, {"species": "C2H4", "spin_in_ωB97M-V": "singlet", "in_PBE0-D3(BJ)": {"bond_lengths_Å": {"C–H": [1.08], "C–C": [1.32]}, "atoms_Å": "C 0.000 0.000 0.000; H 0.339 -0.491 0.905; H 0.673 0.726 -0.442; C -1.177 -0.274 -0.539; H -1.516 0.216 -1.444; H -1.849 -1.000 -0.097"}}], "relaxed_again_in_plane_waves": {"method": "From the same search, relaxed in rev-vdW-DF2 with the spin held, and with vibrations by finite differences. Its entropy is harmonic, at 1 bar, with softer modes raised to 50 cm⁻¹.", "species": [{"species": "Zn(C2H5)Cl", "in_rev-vdW-DF2": {"spin": "singlet", "entropy_at_298_K_J_per_mol_K": 336, "wavenumbers_cm⁻¹_(imaginary_as_negative)": "77 103 231 243 381 554 637 926 946 999 1177 1219 1370 1410 1452 1456 2934 2946 2983 2991 3013"}}]}, "run_times": ["search over shapes, conformers and spins, with the learned potential OrbMol-v2, 6 runs (2 to 9 atoms): 9 to 23 s each on 4 vCPUs (AMD EPYC, Intel Xeon).", "rev-vdW-DF2 relaxations and vibrations in plane waves, in the DFT code (9 atoms): 517 s on 8 vCPUs (AMD EPYC).", "single points in four functionals in plane waves, in the DFT code, 9 runs (1 to 9 atoms): 59 to 276 s each on 8 vCPUs (AMD EPYC).", "PBE0-D3(BJ) relaxations and vibrations, in the DFT code, 7 runs (1 to 9 atoms): 5 to 158 s each on 4 vCPUs (AMD EPYC).", "single points in four functionals, with PBE0's charges and bond orders, in the DFT code, 8 runs (1 to 9 atoms): 4 to 71 s each on 4 vCPUs (AMD EPYC).", "survey of the ways to fall apart, with the learned potential OrbMol-v2 (9 atoms): 25 s on 4 vCPUs (AMD EPYC).", "CCSD(T) in a triple-zeta basis, and MP2 in a quadruple-zeta one, in the DFT code, 3 runs (8 to 9 atoms): 41 to 75 s each on 8 vCPUs (AMD EPYC).", "CCSD(T) in a triple-zeta basis, and MP2 in a quadruple-zeta one, in the DFT code, 5 runs (1 to 7 atoms): 3 to 11 s each on 4 vCPUs (AMD EPYC).", "search for a saddle point, with the learned potential OrbMol-v2, 3 runs (9 atoms): 76 to 130 s each on 4 vCPUs (AMD EPYC).", "PBE0-D3(BJ) saddle search and vibrations, in the DFT code (9 atoms): 212 s on 4 vCPUs (AMD EPYC)."]}